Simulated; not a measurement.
{"formula": "TaRhSi", "space_group": "Pnma", "property": "optical response and colour of a metal", "method": {"name": "r²SCAN", "program": "dft", "known_error": "In our tests on 21 metals, its reflectance near 633 nm missed the measured one by 4 percentage points in the median, but by 19 to 28 in copper, TiN and AuAl₂, and in an earlier test by 38 in VN."}, "notes": ["The spectrum is that of independent particles, without local fields or spin–orbit coupling. The free electrons' damping isn't calculated, but taken as 0.1 eV. The transitions between bands are smeared by 0.1 eV, and their lifetimes, which would smooth peaks and dips, are left out.", "A reflectance is a flat surface's at normal incidence, and the colour is that of its mirror reflection in daylight. They and ε are means over polarisations. The film is free-standing and has that mean ε, and the sunlight is AM1.5G. The sphere is far smaller than the wavelength, and a value for a range is a mean over photon energy.", "The lowest plasmon is taken as the first energy at which ε₁ rises through zero with an ε₂ under 2, or under 5 if that zero is sharp. The strongest peak of energy loss can lie far higher. Over 8 eV ε₁ often grazes zero, so the plasmon can be many eV wide, and another zero could have counted. Its energy hasn't been tested against measurement."], "values": {"unscreened_plasma_energy_of_free_electrons_eV": 1.76, "least_unscreened_plasma_energy_over_polarisations_eV": 1.62, "polarisation_of_plasmon_and_onset": "along b", "lowest_plasmon_eV": 22.53, "interband_onset_eV": null, "reflectance_percent": {"450 nm": 49, "550 nm": 55, "633 nm": 57, "650 nm": 57}, "permittivity_at_633_nm": {"ε1": 7.8, "ε2": 28}, "interband_ε2": {"0.5 eV": 36, "0.75 eV": 30, "1 eV": 34, "1.25 eV": 29, "1.5 eV": 33, "2 eV": 27, "3 eV": 17, "5 eV": 9.3}, "colour_CIELAB": {"L*": 79, "a*": -1, "b*": 5, "C*": 5}, "sunlight_absorbed_by_an_opaque_piece_percent": 45, "daylight_through_a_10_nm_film_percent": 18, "width_of_hyperbolic_range_eV": 0.0, "absorption_of_a_small_sphere_in_water_um2_per_um3": {"400 to 700 nm": 12, "700 to 1350 nm": 3.0}, "mean_interband_ε2_from_800_to_2500_nm": 32}, "structure": {"cell": {"a": 6.378, "b": 3.738, "c": 7.292}, "sites": [["Ta", "4c", 0.0254, 0.25, 0.1728], ["Rh", "4c", 0.1443, 0.25, 0.564], ["Si", "4c", 0.2679, 0.25, 0.8755]], "relaxed_in": "r²SCAN", "starting_structure": "a measured one from the Crystallography Open Database"}, "ground_state": {"method": "r²SCAN", "program": "dft", "energy_above_hull_meV_per_atom": 0, "magnetic_order": "none"}, "notes_on_the_results": {"notes": ["The free electrons' plasma energy is 1.76 eV (1.6 along a, 2.0 along b and 1.6 along c). The plasmon is given for light polarised along b, where the crystal conducts best. That polarisation's ε₁ first rises through zero at 0.20 eV, but with an ε₂ of 75 that is too damped to count as a plasmon. The lowest zero that is sharp, or has little loss, is the plasmon at 22.53 eV.", "Up to 8 eV, the mean ε₂ of the transitions between bands has local peaks of 36 at 0.5 eV and 34 at 1.6 eV. For light polarised along b, the ε₂ of the transitions between bands is already over 1 at 0.3 eV, the lowest energy that is looked at, so no onset is given. A clear window, in which it stays under 1 just above the plasmon, is looked for only where the plasmon lies under 5 eV.", "At 633 nm, by axis, ε is −0.39 + 24i along a, 3.5 + 25i along b and 20 + 33i along c.", "The absorption of a small sphere of it in water has no strong, clear peak between 0.5 and 5 eV, but rises to 47 μm² per μm³ by 5 eV. The sphere's plasmon needs ε₁ near −3.5 and a small ε₂.", "From 3.45 eV to 5.11 eV, ε₁ is negative for one polarisation and positive for another, and that is the widest of several such stretches. But to count as hyperbolic it has to be larger in size than ε₂ in both, and no such range is 0.05 eV wide. Within that stretch it comes nearest at 4.51 eV, where ε is 1.4 + 12i along a, 2.1 + 9.5i along b and −2.1 + 9.5i along c."]}, "run_times": {"this_property": ["r²SCAN single point with independent-particle optics (12 atoms, 360 k-points, 94 empty bands): 12 min on 4 vCPUs (AMD EPYC)."]}}